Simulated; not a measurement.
{"formula": "Rb3Bi5Cu2S10", "space_group": "Pnnm", "property": "effective masses", "method": {"name": "r²SCAN+rVV10 without spin–orbit coupling or phonons, as the bare bands' conductivity masses, averaged over each edge's carriers at 300 K", "program": "The DFT code and BoltzTraP2 26.3.1", "known_error": "Without spin–orbit coupling, masses in compounds of Tl, Pb, Bi, Po or At can be far off, and in our tests on two lead chalcogenides were about four times the measured ones or more."}, "notes": ["A carrier's mass is the harmonic mean over directions.", "The distance to the next band is the least at one k-point, among the states within 0.1 eV of the edge.", "Spin–orbit coupling on its heavy atoms can change the masses markedly.", "Spin–orbit coupling splits a degenerate valence top, and can make the holes' density-of-states mass lighter.", "Values are capped at 50 mₑ. A heavier mass is only rough, and the interpolation's noise can make it far too light.", "Coordinates of k are in the reciprocal axes of the conventional cell.", "The remaining notes are on the crystal's structure and ground state.", "The ground state's band edges weren't searched for again with spin–orbit coupling, so its gap with that may be too wide. The ground state's two gaps alone don't show whether spin–orbit coupling has inverted the bands.", "r²SCAN+rVV10 puts Cu's and Ag's filled d levels too high, so such a compound's gap is typically 0.6 to 1.1 eV too narrow, and can close.", "With spin–orbit coupling a gap in r²SCAN+rVV10 is usually too narrow, unless the bands are inverted, so it needn't be nearer the real one than the gap without."], "caution": "Some of these results are doubtful; see the notes after them.", "structure": {"cell": {"a": 14.574, "b": 17.741, "c": 4.037}, "sites": [["Rb", "2a", 0, 0, 0], ["Rb", "4g", 0.4753, 0.2495, 0], ["Bi", "2c", 0, 0.5, 0], ["Bi", "4g", 0.2637, 0.6061, 0], ["Bi", "4g", 0.2837, 0.9062, 0], ["Cu", "4g", 0.2172, 0.2572, 0], ["S", "4g", 0.095, 0.3615, 0], ["S", "4g", 0.1251, 0.1503, 0], ["S", "4g", 0.2031, 0.7711, 0], ["S", "4g", 0.3313, 0.4664, 0], ["S", "4g", 0.3805, 0.0567, 0]], "relaxed_in": "r²SCAN+rVV10", "starting_structure": "a measured one from the Crystallography Open Database"}, "values": {"electron_mass_mₑ": 0.49, "electron_masses_by_direction_mₑ": {"along c": 0.17, "along a": 22, "along b": "over 50"}, "electron_density_of_states_mass_mₑ": 2.4, "effective_density_of_conduction_states_at_300_K_per_cm3": 9.2e+19, "conduction_bottom_at": "zone-boundary point k = (0.5, 0, 0)", "distance_to_the_next_conduction_band_eV": 0.0, "hole_mass_mₑ": 1.3, "hole_masses_by_direction_mₑ": {"along c": 0.44, "along b": "over 50", "along a": "over 50"}, "hole_density_of_states_mass_mₑ": 6.0, "effective_density_of_valence_states_at_300_K_per_cm3": 3.7e+20, "valence_top_at": "zone-boundary point k = (0.5, 0, 0)", "distance_to_the_next_valence_band_eV": 0.0}, "ground_state": {"method": "r²SCAN+rVV10", "program": "dft", "energy_above_hull_meV_per_atom": 1, "magnetic_order": "none"}, "notes_on_the_results": {"notes": ["Electrons, whose edge lies at the zone-boundary point k = (0.5, 0, 0): 0.17 mₑ along c, 21.5 along a and 160 along b, with a harmonic mean of 0.49. Their density-of-states mass, with all bands and valleys, is 2.37 mₑ. Two bands meet at the edge, to within 5 meV.", "Holes, whose edge lies at the zone-boundary point k = (0.5, 0, 0): 0.44 mₑ along c, 330 along b and over 770 along a, with a harmonic mean of 1.32. Their density-of-states mass, with all bands and valleys, is 6.04 mₑ. Two bands meet at the edge, to within 5 meV.", "With spin–orbit coupling the conduction bottom is at Γ, so the electrons' masses may differ from these."]}, "run_times": {"this_property": ["r²SCAN+rVV10 single point with band energies, 7 runs (40 atoms, 24 k-points): from 12 s (bands at 1 k-point) to 4.2 min (bands at 320 k-points) on 16 vCPUs, summing to 11 min.", "BoltzTraP2, band interpolation and Boltzmann transport (40 atoms, 13 bands, 399 irreducible k-points): 9 s on 4 vCPUs (AMD EPYC).", "Together these used 3.1 vCPU-hours."]}}